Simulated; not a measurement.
{"formula": "Ag7PbP3S12", "space_group": "P2_1/c", "property": "the band gap in the modified Becke–Johnson potential, a semilocal stand-in for a hybrid", "method": {"name": "the mBJ potential, starting from the crystal as relaxed in r²SCAN", "program": "VASP 6.6.1", "run_in": "mBJ", "in_general": "Tran and Blaha's potential (2009) is made for gaps. It is self-consistent on the ground state's structure and magnetic order, without spin–orbit coupling. In our tests against measured gaps, it erred by 0.2 eV without bias for 29 common s–p semiconductors, where r²SCAN was 0.55 too low. mBJ averaged 0.7 too low for wide-gap insulators, 0.4 for empty d shells and 1.3 for copper(I). Open d shells can be far off. VASP gives the potential and its levels, and our own scripts find the band edges.", "caveats": ["The authors of mBJ fitted its two parameters to the measured band gaps of 23 solids, and this crystal may have been among them."]}, "values": {"band_gap_in_mBJ_in_eV": 2.49, "excess_of_the_least_direct_gap_over_the_band_gap_in_mBJ_in_eV": 0}, "structure": {"cell": {"a": 10.866, "b": 9.927, "c": 21.347, "beta": 118.97}, "sites": [["Ag", "4e", 0.0213, 0.1072, 0.4258], ["Ag", "4e", 0.0361, 0.6094, 0.5681], ["Ag", "4e", 0.3239, 0.1137, 0.2434], ["Ag", "4e", 0.3332, 0.7075, 0.0838], ["Ag", "4e", 0.356, 0.6378, 0.916], ["Ag", "4e", 0.3821, 0.5143, 0.5302], ["Ag", "4e", 0.3841, 0.1026, 0.7549], ["Pb", "4e", 0.0722, 0.5371, 0.2865], ["P", "4e", 0.0282, 0.7447, 0.4172], ["P", "4e", 0.3135, 0.7476, 0.7311], ["P", "4e", 0.3342, 0.2489, 0.4052], ["S", "4e", 0.0852, 0.2468, 0.6923], ["S", "4e", 0.1083, 0.2467, 0.0433], ["S", "4e", 0.1207, 0.2358, 0.3521], ["S", "4e", 0.1408, 0.5637, 0.4355], ["S", "4e", 0.1756, 0.6041, 0.9597], ["S", "4e", 0.1995, 0.7117, 0.7831], ["S", "4e", 0.241, 0.5824, 0.1673], ["S", "4e", 0.2848, 0.5898, 0.6609], ["S", "4e", 0.3802, 0.0683, 0.871], ["S", "4e", 0.4095, 0.2449, 0.0131], ["S", "4e", 0.4271, 0.0943, 0.3783], ["S", "4e", 0.48, 0.2404, 0.1949]], "relaxed_in": "r²SCAN", "starting_structure": "a measured one from the Crystallography Open Database"}, "notes_on_the_results": {"notes": ["Band gap in mBJ, by VASP, on the structure that r²SCAN gave: 2.49 eV, direct, at the zone-boundary point k = (0.5, 0, 0). Here k is in the reciprocal axes of the conventional cell.", "The potential's strength c, which follows from the cell's mean of |∇ρ|/ρ, is 1.27. Becke and Johnson's own potential has c = 1.", "Band gap in r²SCAN itself, by our DFT code in the ground state: 2.03 eV, direct, at the zone-boundary point k = (0.5, 0, 0)."]}, "run_times": {"this_calculation": ["VASP, mBJ ground state and band-edge search (92 atoms, 8 k-points): 9.4 h on 60 vCPUs (AMD EPYC)."]}}